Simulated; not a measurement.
{"formula": "Na2LiCeCl6", "space_group": "P2_1/c", "property": "magnetic ground state among collinear orders", "method": {"name": "r²SCAN+U (U = 1 eV on Ce)", "program": "dft", "known_error": "On oxides and halides of Ce and uranium we have tested it on only two measured magnets, which are too few to give its error."}, "notes": ["The moments are spins alone, and a site's is that within a sphere whose radius is about 0.4 of its atom's shortest bond.", "This is the lowest state found from nine collinear starts.", "The electrons with a U may settle in several states, and this is the lowest that a search found in this cell. The moment on Ce is the spin alone, without the orbital moment, which opposes the spin and is usually larger.", "In our tests on UO₂, CeO₂ and CeF₃, the gap in r²SCAN+U was about 1 to 3 eV too narrow (against the measured gaps in Chen and Kaltsoyannis, J. Phys. Chem. C 126, 11426, 2022; Lukens et al., Chemical Science, 2023; and Itoh et al., Journal of Luminescence, 2009)."], "caution": "Some of these results are doubtful; see the notes after them.", "values": {"magnetic_order": "ferromagnetic", "kind_of_order_is_decided_in_this_method": false, "net_moment_μB_per_formula_unit": 1.0, "magnetisation_T": 0.047, "site_moments_μB": {"Ce": 0.99}}, "structure": {"cell": {"a": 6.739, "b": 7.146, "c": 11.973, "beta": 121.19}, "sites": [["Na", "4e", 0.1987, 0.0842, 0.7375], ["Li", "2a", 0, 0, 0], ["Ce", "2d", 0.5, 0, 0.5], ["Cl", "4e", 0.1014, 0.1979, 0.4301], ["Cl", "4e", 0.2278, 0.6812, 0.4221], ["Cl", "4e", 0.3952, 0.0605, 0.2467]], "relaxed_in": "r²SCAN+U (U = 1 eV on Ce)", "starting_structure": "a calculated one from the Alexandria database"}, "ground_state": {"method": "r²SCAN+U", "program": "dft", "energy_above_hull_meV_per_atom": 48}, "notes_on_the_results": {"notes": ["The lowest orders that were compared lie within 1 meV per magnetic atom of each other, so in this method the crystal would order only below about 10 K, if at all, unless other pairs of spins couple more strongly.", "The magnetic order is undecided, since the lowest states are too close to rank with confidence. One of them has opposed spins and no net moment, and the values are for another."]}}